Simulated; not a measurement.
{"formula": "Rh3Ir", "space_group": "P4/mmm", "property": "electric field gradients and quadrupole couplings", "method": {"name": "r²SCAN", "program": "dft", "known_error": "These runs use's own PAW data, which differ from the ground state's."}, "notes": ["The gradients are for atoms at rest. Vzz is the tensor's principal value of largest size. A coupling is the size of eQVzz/h, for the isotope's tabulated quadrupole moment Q (Stone, IAEA, INDC(NDS)-0833, 2021). A site's number counts its element's sites in the structure's order.", "Spin–orbit coupling is left out, which can move the gradients at and beside Ir. In our tests it moved some heavy elements' by next to nothing, and Bi's in Bi₂Se₃ by over half."], "caution": "Some of these results are doubtful; see the notes after them.", "structure": {"cell": {"a": 2.695, "c": 7.623}, "sites": [["Rh", "1a", 0, 0, 0], ["Rh", "2h", 0.5, 0.5, 0.2512], ["Ir", "1b", 0, 0, 0.5]], "relaxed_in": "r²SCAN", "starting_structure": "a calculated one from the Alexandria database"}, "values": {"sites": {"Rh1": {"Vzz_1e21_V_per_m2": 0.37, "asymmetry": 0.0}, "Rh2": {"Vzz_1e21_V_per_m2": -0.21, "asymmetry": 0.0}, "Ir": {"Vzz_1e21_V_per_m2": 0.81, "asymmetry": 0.0, "Vzz_axis": "along c", "isotope": "191Ir", "quadrupole_coupling_size_MHz": 15.9, "highest_NQR_line_MHz": 7.96}}}, "ground_state": {"method": "r²SCAN", "program": "dft", "energy_above_hull_meV_per_atom": 9, "magnetic_order": "none"}, "notes_on_the_results": {"notes": ["At Ir, a coarser mesh of k-points changes the gradient by 9%.", "By Löwdin's projections in the DFT code, Ir's d orbitals hold 7.82 electrons, and dxy + dx²−y² − (dxz + dyz)/2 − dz² is −0.02, with z along the axis of Vzz. These counts move charge from anions to cations, so they compare only between sites with like neighbours, and to about 0.03 electron. A positive imbalance makes Vzz more positive, but uneven p orbitals, which aren't counted, often outweigh it.", "The gradient at Ir is less sure than the known error says.", "At Rh1 and Rh2, a coarser mesh of k-points may change the gradient by up to a quarter, or by 0.04 × 10²¹ V/m² where it is small.", "The remaining notes are on the crystal's structure and ground state.", "Another structure of this formula, one from the Materials Project in space group I4/mmm, lies 5 meV per atom below the crystal."]}, "run_times": {"this_property": ["r²SCAN single point with electric field gradients (4 atoms, 17,640 k-points): 98 s on 4 vCPUs (Intel Xeon).", "r²SCAN single point with electric field gradients on a coarser k-mesh as a check (4 atoms, 7,056 k-points): 50 s on 4 vCPUs (Intel Xeon).", "r²SCAN single point (4 atoms, 3,888 k-points): 41 s on 4 vCPUs (Intel Xeon).", "Together these used 13 vCPU-minutes."]}}